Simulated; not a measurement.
{"formula": "YRuCuSi2", "space_group": "I-4m2", "property": "Bader charges", "method": {"name": "r²SCAN, with Bader's analysis of the density", "program": "our DFT code", "known_error": "In our tests on over 100 crystals, our DFT code's and VASP's mean charges of an element differed by 0.01 e in the median, and by about 0.3 e at most, in perchlorates, where our DFT code's match a calculation with all the electrons."}, "notes": ["A Bader charge is not an oxidation state: in a salt it's usually smaller, and in an alloy it also counts how the atoms share the space.", "Our own script averages the atoms' charges, and gives any maximum of the density on a bond between two like atoms of a non-metal or metalloid to those atoms.", "Electrons between the atoms, as in an electride, count as an atom's unless the density has a maximum there."], "structure": {"cell": {"a": 3.988, "c": 10.031}, "sites": [["Y", "2a", 0, 0, 0], ["Ru", "2c", 0, 0.5, 0.25], ["Cu", "2d", 0, 0.5, 0.75], ["Si", "4e", 0, 0, 0.3798]], "relaxed_in": "r²SCAN", "starting_structure": "a calculated one from the Open Quantum Materials Database"}, "values": {"mean_charges_e": {"Y": 1.73, "Ru": -1.12, "Cu": -0.24, "Si": -0.18}, "mean_basin_volumes_Å3": {"Y": 14.7, "Ru": 19.8, "Cu": 13.4, "Si": 15.9}}, "ground_state": {"method": "r²SCAN", "program": "our DFT code", "energy_above_hull_meV_per_atom": 84, "magnetic_order": "none"}, "run_times": {"this_property": ["Our DFT code, r²SCAN single point with Bader charges (5 atoms, 1,125 k-points): 27 s on 4 vCPUs (AMD EPYC)."]}}